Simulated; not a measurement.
{"formula": "K2Mn3Br2Cl6", "space_group": "R-3m", "property": "magnetic ordering temperature, exchange couplings and magnons", "method": {"name": "r²SCAN+U+rVV10 (U = 1.7 eV on Mn) fit to collinear orders' energies, with a classical Monte Carlo", "program": "The DFT code and UppASD 6.0.2", "known_error": "On oxides and fluorides with a U it was mostly too low, and came within a quarter of the measured ordering temperature for 7 of 9 in our first test but only 1 of 11 in a second, where it gave 0.1 to 2 times the measured one, and it was far too high for a ferromagnetic iodide."}, "notes": ["These values belong to the calculated collinear order, which may well not be the real one, and another order would have others.", "The couplings are from the energies of collinear orders, with the relaxed crystal held. 11 runs were made, in cells of up to 26 atoms. The k-meshes have 16 to 27 points.", "The model leaves out anisotropy, which can hold a collinear order against a small gain.", "The Curie–Weiss temperature is much rougher than an ordering temperature, and can have the wrong sign where couplings compete.", "A coupling's neighbours are the number of such pairs that an atom of its first site has, on average.", "With the same couplings, quantum spins S would have mean-field and Curie–Weiss temperatures (S + 1)/S times as large as these classical ones.", "With a U the couplings and magnons may still be too strong. Classical spins order too low, which can hide that in the temperature.", "The remaining notes are on the crystal's structure and ground state.", "In our tests on five chlorides and bromides, the gap in r²SCAN with a U was up to 1.5 eV too narrow.", "r²SCAN+U+rVV10 can choose the wrong magnetic order, or give one to a crystal that really has none."], "caution": "Some of these results are doubtful; see the notes after them.", "structure": {"cell": {"a": 7.633, "c": 21.09}, "sites": [["K", "6c", 0, 0, 0.3426], ["Mn", "9d", 0.5, 0, 0.5], ["Br", "6c", 0, 0, 0.0898], ["Cl", "18h", 0.1557, 0.8443, 0.2315]], "relaxed_in": "r²SCAN+U+rVV10 (U = 1.7 eV on Mn)", "starting_structure": "a calculated one, made by putting other elements into a structure from the Materials Project or the Crystallography Open Database and relaxing it with the learned potential PET-OMat"}, "values": {"neel_temperature_K": null, "mean_field_temperature_K": null, "curie_weiss_temperature_K": 0.87, "model_keeps_the_order": false, "magnon_bandwidth_meV": null, "mean_spins_with_what_they_induce_μB": {"Mn": 5.0}, "chief_couplings": [{"pair": "Mn–Mn", "distance_Å": 3.82, "neighbours": 4, "spins": "parallel", "J_meV": 0.38}, {"pair": "Mn–Mn", "distance_Å": 7.37, "neighbours": 4, "spins": "opposed", "J_meV": -0.07}, {"pair": "Mn–Mn", "distance_Å": 7.63, "neighbours": 4, "spins": "parallel", "J_meV": -0.22}, {"pair": "Mn–Mn", "distance_Å": 7.63, "neighbours": 2, "spins": "parallel", "J_meV": -0.05}]}, "ground_state": {"method": "r²SCAN+U+rVV10", "program": "dft", "energy_above_hull_meV_per_atom": 22, "magnetic_order": "antiferromagnetic", "kind_of_order_is_decided_in_this_method": false}, "notes_on_the_results": {"notes": ["They are fitted to E = −Σ J e·e over pairs of unit vectors, so a positive J favours parallel spins. There are 5 couplings, out to 7.6 Å, which take in those of longer bonds. Of the couplings, 1 is too small to tell from none, and taken as none. The fit misses the energies by 0.01 meV per spin, where those energies span 1.3 meV per spin. One of the orders lies 0.06 meV per spin below the calculated order.", "All of one atom's couplings add up to: Mn +0.81 meV. In such a sum each counts as positive where it favours this order. In the model, parallel spins lie 0.29 meV per spin above this order, with the structure held.", "Cooled in UppASD, the model ends in a spiral or canted state, 0.24 meV per spin below this order. That gain is 37.5% of the cooled state's energy. In that state the Mn–Mn pairs at 3.82 Å that are parallel in this order have a mean cosine of +0.57, and the Mn–Mn pairs at 7.63 Å that are parallel in this order have a mean cosine of −0.20.", "In a classical Monte Carlo (UppASD) the cooled state orders at 1.9 K, against 5.0 K in mean field. Since that state isn't the collinear order that was calculated, neither of its temperatures is given as a value.", "The remaining notes are on the crystal's structure and ground state.", "The magnetic order is undecided, since the lowest states are too close to rank with confidence.", "The gap depends on the order: in r²SCAN+U+rVV10 and on the same k-points, another state, with a net moment of 15.0 μB per formula unit, has a gap that is 0.05 eV narrower."]}, "run_times": {"this_property": ["r²SCAN+U+rVV10 single point, 9 runs (26 atoms, spin-polarised): from 6 s (16 k-points) to 27 s (18 k-points) on 16 vCPUs, summing to 2.1 min.", "r²SCAN+U+rVV10 single point, 2 runs (13 atoms, 3×3×3 k-mesh, spin-polarised): 13 to 16 s each on 4 vCPUs (Intel Xeon).", "UppASD, classical Heisenberg Monte Carlo temperature scan with the model's ground state (6 spins and 42 couplings per cell, supercells of some thousands of spins): 42 s on 16 vCPUs (AMD EPYC).", "Together these used 46 vCPU-minutes."]}}